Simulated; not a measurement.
{"formula": "C14H8F6N2", "space_group": "P2_1/c", "property": "effective masses", "method": {"name": "r²SCAN+rVV10 without spin–orbit coupling or phonons, as the bare bands' conductivity masses, averaged over each edge's carriers at 300 K", "program": "The DFT code and BoltzTraP2 26.3.1"}, "notes": ["A carrier's mass is the harmonic mean over directions.", "The distance to the next band is the least at one k-point, among the states within 0.1 eV of the edge.", "A density-of-states mass gives the effective density of states at 300 K, and can lie under the conductivity mass where a band isn't parabolic.", "Values are capped at 50 mₑ. A heavier mass is only rough, and the interpolation's noise can make it far too light.", "Coordinates of k are in the reciprocal axes of the conventional cell.", "The remaining notes are on the crystal's structure and ground state.", "In a crystal of molecules, the gap in r²SCAN+rVV10 was typically 35 to 45% narrower than by G₀W₀ in our tests."], "caution": "Some of these results are doubtful; see the notes after them.", "values": {"electron_mass_mₑ": 19, "electron_masses_by_direction_mₑ": {"along a": 7.5, "along b": "over 50", "normal to the ab plane": "over 50"}, "electron_density_of_states_mass_mₑ": 11, "effective_density_of_conduction_states_at_300_K_per_cm3": 9e+20, "conduction_bottom_at": "zone-boundary point k = (0.5, 0, 0)", "distance_to_the_next_conduction_band_eV": 0.0, "hole_mass_mₑ": "over 50", "hole_masses_by_direction_mₑ": {"along b": "over 50", "at 30° from the normal to the bc plane": "over 50", "at 14° from [10−1]": "over 50"}, "hole_density_of_states_mass_mₑ": 32, "effective_density_of_valence_states_at_300_K_per_cm3": 4.5e+21, "valence_top_at": "near k = (0.3, 0.06, −0.68)", "distance_to_the_next_valence_band_eV": 0.0}, "structure": {"cell": {"a": 4.601, "b": 9.363, "c": 14.585, "beta": 105.61}, "sites": [["C", "4e", 0.0554, 0.1869, 0.0187], ["C", "4e", 0.0546, 0.7408, 0.6488], ["C", "4e", 0.0961, 0.1594, 0.9291], ["C", "4e", 0.1374, 0.7055, 0.9696], ["C", "4e", 0.2435, 0.6487, 0.1374], ["C", "4e", 0.2874, 0.6217, 0.0473], ["C", "4e", 0.3978, 0.5587, 0.2218], ["H", "4e", 0.0228, 0.719, 0.7181], ["H", "4e", 0.1738, 0.1237, 0.0794], ["H", "4e", 0.1752, 0.6832, 0.901], ["H", "4e", 0.2456, 0.0747, 0.9196], ["N", "4e", 0.4842, 0.5096, 0.0411], ["F", "4e", 0.3199, 0.0805, 0.7105], ["F", "4e", 0.2986, 0.0635, 0.2578], ["F", "4e", 0.3274, 0.6022, 0.3016]], "relaxed_in": "r²SCAN+rVV10", "starting_structure": "a measured one from the Crystallography Open Database"}, "ground_state": {"method": "r²SCAN+rVV10", "program": "dft", "energy_above_hull_meV_per_atom": 324, "magnetic_order": "none"}, "notes_on_the_results": {"notes": ["Electrons, whose edge lies at the zone-boundary point k = (0.5, 0, 0): 7.54 mₑ along a, 59 along b and 110 normal to the ab plane, with a harmonic mean of 18.9. Their density-of-states mass, with all bands and valleys, is 10.9 mₑ. At the edge's own wavevector, the next band lies 0.03 eV higher. Among the states within 0.1 eV of the edge, that vertical distance falls to zero.", "Holes, whose edge lies at a point near k = (0.3, 0.06, −0.68): 170 mₑ along b, 200 at 30° from the normal to the bc plane and 370 at 14° from [10−1], with a harmonic mean of 220. Their density-of-states mass, with all bands and valleys, is 31.9 mₑ. At the edge's own wavevector, the next band lies 0.01 eV lower. Among the states within 0.1 eV of the edge, that vertical distance falls to zero.", "HSE06 puts the valence top at zone-boundary point k = (0.5, 0.5, 0), so the holes' masses may differ from these.", "The remaining notes are on the crystal's structure and ground state.", "Its volume ends 8% smaller than in the measured structure from which it began. The calculation leaves out thermal and zero-point expansion."], "on_the_method": {"known_error": "We have no test on crystals of molecules or on bands as narrow as its electrons' and holes', whose masses depend strongly on the functional, and whose real carriers often hop as small polarons."}}, "run_times": {"this_property": ["r²SCAN+rVV10 single point with band energies, 5 runs (60 atoms, 16 k-points): from 7 s (bands at 1 k-point) to 51 s (bands at 320 k-points) on 16 vCPUs, summing to 2.6 min.", "BoltzTraP2, band interpolation and Boltzmann transport (60 atoms, 6 bands, 76 irreducible k-points): 3 s on 4 vCPUs (AMD EPYC).", "Together these used 42 vCPU-minutes."]}}